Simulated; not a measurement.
{"formula": "Mg2Mn(PO4)2", "space_group": "P2_1/c", "property": "lattice thermal conductivity", "of": {"temperature_K": 600}, "method": {"name": "the phonons' Boltzmann equation with three-phonon, four-phonon and isotope scattering but none by spins, and wave-like tunnelling between branches, on forces from r²SCAN+U", "program": "The DFT code, phono3py 4.13 and FourPhonon 1.3, with our own scripts for the force constants", "known_error": "In our test of r²SCAN near 300 K on 44 crystals that are bonded in three dimensions, it lay typically 13% above single crystals' measured values and 50% above polycrystals', and one in ten was off by a factor of 2. None of those was a metal or a magnet, or held hydrogen."}, "notes": ["The crystal is taken as perfectly ordered, and any mixing of its elements on one kind of site, as in a solid solution, would usually lower the conductivity, and greatly if their masses differ widely.", "The conductivity is a mean over directions, for the perfect lattice as it is at 0 K, whether or not that survives to this temperature.", "The force constants were fitted to the forces in 70 randomly displaced supercells, with Born charges found by perturbation theory with PBEsol+U, on the crystal as relaxed in that, with a U of 3.9 eV on Mn.", "The forces are those of the antiferromagnetic state that was calculated, at 0 K. Heat that the spins carry is left out, and so is their scattering of phonons. That scattering would lower the lattice's part, above all where the spins are disordered. In our test at 300 K, MnF₂, MnO and MnTe, and NiO and Fe₂O₃ with a U, came out at 0.7 to 1.4 times their measured conductivities, but Cr₂O₃ at 3.4 times.", "The strongest bonds set the cubic forces' share, which says little of a loosely held atom.", "The carriers' medians are weighted by the heat that each mode carries, and that of the free path needn't be the product of the other two. These medians follow whichever modes still carry the heat, so more scattering can raise them.", "Branches are counted from the lowest at each wavevector.", "The phonons' mesh has 225 wavevectors, and a listed mode's share of the heat is that of all its equivalent wavevectors together. The modes nearest Γ also stand for the longer waves that the mesh misses, so their shares, and those of the lowest frequencies, depend on the mesh. The four-phonon rates are sampled at random, so the lifetime and share of a mode that is scattered mostly that way can be far off.", "Tunnelling between branches is in the conductivity, and is left out of the shares of the heat and of the medians.", "The grains' walls are taken to scatter every phonon. The values by axis within one grain have the bulk crystal's tunnelling.", "An element's sites are numbered in the order in which the structure lists them.", "The heat capacity and the diffusivity too are the vibrations' alone.", "Wavevectors q are in the reciprocal axes of the conventional cell.", "The remaining notes are on the crystal's structure and ground state.", "In our tests on oxides of divalent Mn or Ni, the gap in r²SCAN with a U was mostly too narrow, by up to 1.8 eV.", "r²SCAN+U can choose the wrong magnetic order, or give one to a crystal that really has none."], "caution": "The crystal's structure or ground state is in some doubt; see the notes after the results.", "structure": {"cell": {"a": 5.095, "b": 8.413, "c": 8.977, "beta": 121.08}, "sites": [["Mg", "4e", 0.0126, 0.1406, 0.6071], ["Mn", "2a", 0, 0, 0], ["P", "4e", 0.3298, 0.6986, 0.2973], ["O", "4e", 0.1704, 0.6372, 0.7379], ["O", "4e", 0.1783, 0.5791, 0.1449], ["O", "4e", 0.2714, 0.6524, 0.4435], ["O", "4e", 0.3277, 0.2067, 0.1371]], "relaxed_in": "r²SCAN+U (U = 1.7 eV on Mn)", "starting_structure": "a calculated one from the Materials Project"}, "values": {"conductivity_W_per_m_K": 2.8, "conductivity_by_axis_W_per_m_K": {"a": 3.1, "b": 2.5, "c": 3.1}, "principal_conductivities_W_per_m_K": [2.5, 2.5, 3.3], "isotopically_pure_conductivity_W_per_m_K": 2.8, "conductivity_in_100_nm_grains_W_per_m_K": 2.4, "conductivity_by_axis_within_one_100_nm_grain_W_per_m_K": {"a": 2.7, "b": 2.2, "c": 2.6}, "frequency_below_which_heat_is_carried_in_100_nm_grains_cm-1": {"50%": 76, "90%": 231}, "percent_of_heat_by_the_lowest_three_branches_in_100_nm_grains": 66, "lattice_thermal_diffusivity_mm2_per_s": 0.97, "isochoric_heat_capacity_MJ_per_m3_K": 2.84, "heat_carriers": {"median_free_path_nm": 12, "median_speed_km_per_s": 3.3, "median_lifetime_ps": 3.2, "percent_of_heat_capacity_that_carries_half_the_heat": 0.9}, "frequency_below_which_heat_is_carried_cm-1": {"50%": 70, "90%": 206}, "percent_of_heat_by_frequency_cm-1": {"0 to 50": 27, "50 to 100": 45, "100 to 150": 13, "150 to 200": 5, "200 to 250": 3, "250 to 300": 1, "300 to 350": 1, "350 to 400": 1, "over 400": 5}, "percent_of_heat_by_branch": {"1": 30, "2": 24, "3": 18, "4": 5, "5": 2, "6": 2, "7 to 78": 19}, "modes_that_carry_the_most_heat": [{"branch": 3, "at": "q = (1/9, 0, −1/5)", "equivalent_wavevectors": 2, "frequency_cm-1": 61, "speed_km_per_s": 7.0, "lifetime_ps": 6.9, "percent_of_heat": 3.1}, {"branch": 3, "at": "q = (0, 0, 1/5)", "equivalent_wavevectors": 2, "frequency_cm-1": 52, "speed_km_per_s": 6.0, "lifetime_ps": 7.2, "percent_of_heat": 2.5}, {"branch": 2, "at": "q = (1/9, 1/5, 0)", "equivalent_wavevectors": 4, "frequency_cm-1": 45, "speed_km_per_s": 3.8, "lifetime_ps": 10, "percent_of_heat": 2.3}, {"branch": 1, "at": "q = (1/9, 0, −1/5)", "equivalent_wavevectors": 2, "frequency_cm-1": 31, "speed_km_per_s": 3.4, "lifetime_ps": 22, "percent_of_heat": 2.3}, {"branch": 1, "at": "q = (1/9, 1/5, 0)", "equivalent_wavevectors": 4, "frequency_cm-1": 39, "speed_km_per_s": 3.5, "lifetime_ps": 9.7, "percent_of_heat": 1.9}, {"branch": 2, "at": "q = (1/9, 0, −1/5)", "equivalent_wavevectors": 2, "frequency_cm-1": 32, "speed_km_per_s": 4.0, "lifetime_ps": 12, "percent_of_heat": 1.8}, {"branch": 3, "at": "q = (1/9, 1/5, −1/5)", "equivalent_wavevectors": 4, "frequency_cm-1": 78, "speed_km_per_s": 6.1, "lifetime_ps": 3.0, "percent_of_heat": 1.8}, {"branch": 2, "at": "q = (0, 1/5, 1/5)", "equivalent_wavevectors": 4, "frequency_cm-1": 42, "speed_km_per_s": 3.5, "lifetime_ps": 9.3, "percent_of_heat": 1.8}], "heat_capacity_weighted_anharmonic_linewidth_percent_of_frequency": 4.0, "cubic_forces_at_classical_thermal_displacements_percent_of_harmonic": 19, "four_phonon_percent_of_heat_carrying_phonons_scattering": 16, "tunnelling_percent_of_conductivity": 21}, "ground_state": {"method": "r²SCAN+U", "program": "dft", "energy_above_hull_meV_per_atom": 4, "magnetic_order": "antiferromagnetic"}, "notes_on_the_results": {"notes": ["The direction of the lowest principal value lies 28° from the normal to a and b.", "The conductivity would be 17% higher without four-phonon scattering, and unchanged in the relaxation-time approximation.", "Our own correction for the longest sound waves, which phono3py's mesh samples poorly, gives 12% of the conductivity.", "Tunnelling isn't calculated again for the mean values without four-phonon scattering, with one isotope of each element and in grains, but is held at 0.59 W/(m K).", "By the fitted force constants, the lowest optical mode at Γ is 89 cm⁻¹, moving the atoms mostly along a, with 50% of its kinetic energy on O (22% on O3 and 22% on O4), 29% on Mn and 13% on P; and the lowest mode of the waves that double the cell, at q = (1/2, 0, 0), is 51 cm⁻¹, moving the atoms mostly along c, with 49% of its kinetic energy on O (19% on O3 and 19% on O2), 21% on Mg, 20% on P and 10% on Mn.", "A separate calculation of its harmonic spectrum, by frozen waves, found no imaginary mode at its own wavevectors.", "The remaining notes are on the crystal's structure and ground state.", "In rougher runs, whose k-points may differ, another magnetic order has nearly the lowest one's energy, and a gap in r²SCAN+U that is about 0.3 eV narrower."]}, "run_times": {"this_property": ["Drawing of randomly displaced supercells: 3 s on 4 vCPUs (Intel Xeon).", "r²SCAN+U single point, 74 runs (spin-polarised): from 13 s (78 atoms, 4 k-points) to 77 s (130 atoms, 6 k-points) on 16 vCPUs (AMD EPYC), summing to 36 min.", "PBEsol+U single point, 2 runs (26 atoms, spin-polarised): 8 s (36 k-points) and 25 s (144 k-points) on 16 vCPUs (AMD EPYC).", "PBEsol+U relaxation (26 atoms, 36 k-points, spin-polarised, 5 steps): 21 s on 16 vCPUs (AMD EPYC).", "PBEsol+U single point with band energies, 2 runs (26 atoms, 144 k-points, spin-polarised): 26 s (bands at 42 k-points) and 47 s (bands at 130 k-points) on 16 vCPUs (AMD EPYC).", "PBEsol+U DFPT permittivity and Born charges with their ground state (26 atoms, 36 k-points, spin-polarised): 5.0 min on 16 vCPUs (AMD EPYC).", "phono3py and FourPhonon, phonon Boltzmann transport with three-phonon scattering and randomly sampled four-phonon processes, after a fit of force constants to given forces (26 atoms, 225 three-phonon q-points): 7.5 min on 16 vCPUs (AMD EPYC).", "Together these used 13 vCPU-hours."]}}